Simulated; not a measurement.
{"material": "Pd(111) on PtCoO₂(11−20) (delafossite structure)", "family": "metal films on metallic oxides", "design": {"metal": "Pd(111)", "substrate": "PtCoO2(11-20)"}, "interface": "Pd(111) on PtCoO₂(11−20) (delafossite structure)", "metal_structure": "fcc", "model": "A clean film on a clean face, at 0 K. It is strained to a common cell with at least six of its atoms to a layer, and never to a smaller one or a multiple of that, even where the two lattices match, so it usually meets the face at many different sites. The work of adhesion is the work to part them, or twice the metal's surface energy if that is less. The contact angle follows from it by the Young–Dupré equation.", "method": "r²SCAN+rVV10 with PAW at 450 eV, in the DFT code. The learned potential PET-MAD searched for the face's reconstruction and the film's placing, and DFT relaxed the lowest that it found, with the ceramic's lower half held and the film's outer layers rigid. There is no dipole correction. Each material's crystal and surface energy, and an insulator's band edges, were calculated once beforehand, and aren't among this design's timed runs.", "check_against_measurements": {"summary": "No measurement of wetting was found for these crystals, so the values are unchecked. On insulating oxides and halides, the same method's changes were 0.73 J/m² off, against 0.84 for predicting none.", "properties": {}}, "caution": "Some of these results are doubtful; see the notes after them.", "work_of_adhesion_J_per_m2": 2.46, "work_to_part_J_per_m2": 2.46, "work_to_part_before_sides_relax_J_per_m2": 2.63, "work_to_part_by_PET_MAD_J_per_m2": 1.94, "contact_angle_degrees": 73, "metal_surface_energy_J_per_m2": 1.89, "ceramic_surface_energy_mean_of_both_faces_J_per_m2": 2.42, "first_layer_above_highest_ceramic_atom_angstrom": 2.09, "first_layer_to_nearest_ceramic_atom": {"Pd–Co": {"least_angstrom": 2.4, "mean_angstrom": 3.02}, "Pd–Pt": {"least_angstrom": 2.51, "mean_angstrom": 3.08}, "Pd–O": {"least_angstrom": 2.24, "mean_angstrom": 2.67}}, "in_the_top_angstrom_of_a_cell_of_the_bare_face": "2 O, 1 Co and 1 Pt", "area_angstrom2": 57.7, "film_principal_strains": [0.0358, -0.0567], "angle_as_laid_between_film_shortest_in_plane_bond_and_face_shortest_repeat_degrees": 27.5, "k_mesh": [5, 2, 1], "crystals": ["PtCoO₂ is indexed in R-3m, with a = 2.811 Å, c = 17.763 Å, as DFT relaxed it. It started from the Materials Project's entry mp-19210, which PET-MAD relaxed first."], "structure_relaxed_by_PET_MAD": {"cell_angstrom": [[4.869, 0.0, 0.0], [1.623, 11.842, 0.0], [0.0, 0.0, 26.968]], "elements": ["Co", "Co", "Pt", "Pt", "O", "O", "O", "O", "Co", "Co", "Pt", "Pt", "O", "O", "O", "O", "Co", "Co", "Pt", "Pt", "O", "O", "O", "O", "Co", "Co", "Pt", "Pt", "O", "O", "O", "O", "Co", "Co", "Pt", "Pt", "O", "O", "O", "O", "Co", "Co", "Pt", "Pt", "O", "O", "O", "O", "Pd", "Pd", "Pd", "Pd", "Pd", "Pd", "Pd", "Pd", "Pd", "Pd", "Pd", "Pd", "Pd", "Pd", "Pd", "Pd", "Pd", "Pd", "Pd", "Pd", "Pd", "Pd", "Pd", "Pd", "Pd", "Pd", "Pd", "Pd", "Pd", "Pd", "Pd", "Pd", "Pd", "Pd", "Pd", "Pd"], "positions_angstrom": [[4.06, 2.964, 5.564], [2.437, 8.886, 5.564], [2.437, 0.004, 5.669], [0.814, 5.925, 5.669], [0.752, 3.955, 5.501], [3.998, 9.876, 5.501], [2.497, 1.975, 5.5], [5.743, 7.896, 5.5], [1.624, 2.963, 6.836], [4.87, 8.884, 6.836], [0.002, 0.002, 6.892], [3.248, 5.923, 6.892], [3.232, 3.935, 6.9], [1.609, 9.856, 6.9], [4.885, 1.99, 6.898], [3.262, 7.911, 6.898], [4.058, 2.96, 8.314], [2.435, 8.882, 8.314], [2.435, 0.0, 8.314], [0.812, 5.921, 8.314], [0.812, 3.927, 8.314], [4.058, 9.848, 8.314], [2.435, 1.994, 8.314], [5.681, 7.915, 8.314], [1.627, 2.962, 9.72], [4.871, 8.878, 9.72], [-0.005, -0.002, 9.707], [3.245, 5.917, 9.707], [3.257, 3.917, 9.726], [1.623, 9.839, 9.719], [4.871, 2.004, 9.72], [3.243, 7.921, 9.714], [4.074, 2.958, 11.175], [2.442, 8.872, 11.16], [2.42, -0.002, 11.108], [0.828, 5.916, 11.123], [0.818, 3.921, 11.156], [4.051, 9.852, 11.12], [2.456, 1.991, 11.118], [5.692, 7.913, 11.155], [1.667, 2.889, 12.541], [4.867, 8.926, 12.554], [-0.03, -0.013, 12.402], [3.276, 5.931, 12.391], [3.201, 3.944, 12.508], [1.616, 9.845, 12.52], [4.921, 1.967, 12.504], [3.303, 7.909, 12.483], [5.114, 2.787, 14.659], [7.62, 1.493, 14.459], [5.377, 0.167, 14.854], [5.069, 5.459, 14.451], [7.551, 4.138, 14.679], [4.905, 8.05, 14.774], [7.372, 6.794, 14.746], [9.491, 10.712, 14.433], [7.189, 9.422, 14.618], [6.726, 2.662, 16.902], [4.35, 1.383, 16.979], [6.936, 0.04, 16.954], [6.549, 5.298, 16.908], [4.222, 4.003, 16.932], [6.395, 7.938, 16.998], [8.929, 6.611, 16.968], [6.156, 10.56, 16.956], [8.683, 9.271, 16.911], [8.288, 2.577, 19.221], [5.943, 1.261, 19.221], [3.598, -0.055, 19.221], [8.107, 5.208, 19.221], [5.763, 3.893, 19.221], [7.927, 7.84, 19.221], [5.582, 6.524, 19.221], [7.747, 10.472, 19.221], [5.402, 9.156, 19.221], [5.041, 2.577, 21.468], [7.566, 1.261, 21.468], [5.222, -0.055, 21.468], [4.861, 5.208, 21.468], [7.386, 3.892, 21.468], [4.681, 7.84, 21.468], [7.206, 6.524, 21.468], [9.37, 10.472, 21.468], [7.025, 9.156, 21.468]]}, "structure_relaxed_by_DFT": {"cell_angstrom": [[4.869, 0.0, 0.0], [1.623, 11.842, 0.0], [0.0, 0.0, 26.968]], "elements": ["Co", "Co", "Pt", "Pt", "O", "O", "O", "O", "Co", "Co", "Pt", "Pt", "O", "O", "O", "O", "Co", "Co", "Pt", "Pt", "O", "O", "O", "O", "Co", "Co", "Pt", "Pt", "O", "O", "O", "O", "Co", "Co", "Pt", "Pt", "O", "O", "O", "O", "Co", "Co", "Pt", "Pt", "O", "O", "O", "O", "Pd", "Pd", "Pd", "Pd", "Pd", "Pd", "Pd", "Pd", "Pd", "Pd", "Pd", "Pd", "Pd", "Pd", "Pd", "Pd", "Pd", "Pd", "Pd", "Pd", "Pd", "Pd", "Pd", "Pd", "Pd", "Pd", "Pd", "Pd", "Pd", "Pd", "Pd", "Pd", "Pd", "Pd", "Pd", "Pd"], "positions_angstrom": [[4.06, 2.964, 5.564], [2.437, 8.886, 5.564], [2.437, 0.004, 5.669], [0.814, 5.925, 5.669], [0.752, 3.955, 5.501], [3.998, 9.876, 5.501], [2.497, 1.975, 5.5], [5.743, 7.896, 5.5], [1.624, 2.963, 6.836], [4.87, 8.884, 6.836], [0.002, 0.002, 6.892], [3.248, 5.923, 6.892], [3.232, 3.935, 6.9], [1.609, 9.856, 6.9], [4.885, 1.99, 6.898], [3.262, 7.911, 6.898], [4.058, 2.96, 8.314], [2.435, 8.882, 8.314], [2.435, 0.0, 8.314], [0.812, 5.921, 8.314], [0.812, 3.927, 8.314], [4.058, 9.848, 8.314], [2.435, 1.994, 8.314], [5.681, 7.915, 8.314], [1.631, 2.967, 9.714], [4.873, 8.882, 9.712], [0.0, 0.004, 9.668], [3.251, 5.924, 9.674], [3.256, 3.929, 9.711], [1.621, 9.85, 9.705], [4.878, 2.0, 9.709], [3.248, 7.918, 9.704], [4.08, 2.97, 11.164], [2.446, 8.883, 11.151], [2.431, 0.006, 11.083], [0.832, 5.925, 11.119], [0.831, 3.931, 11.134], [4.058, 9.864, 11.093], [2.459, 1.996, 11.1], [5.689, 7.919, 11.133], [1.671, 2.909, 12.524], [4.875, 8.933, 12.526], [-0.024, 0.007, 12.368], [3.282, 5.939, 12.36], [3.225, 3.947, 12.49], [1.626, 9.857, 12.504], [4.919, 1.991, 12.49], [3.296, 7.925, 12.47], [5.101, 2.756, 14.633], [7.626, 1.474, 14.444], [5.39, 0.136, 14.818], [5.014, 5.44, 14.463], [7.513, 4.122, 14.674], [4.873, 8.027, 14.749], [7.325, 6.772, 14.703], [9.496, 10.683, 14.467], [7.172, 9.396, 14.584], [6.707, 2.663, 16.868], [4.344, 1.377, 16.924], [6.931, 0.043, 16.913], [6.524, 5.296, 16.881], [4.199, 3.999, 16.899], [6.39, 7.934, 16.948], [8.896, 6.606, 16.921], [6.154, 10.555, 16.924], [8.683, 9.274, 16.872], [8.269, 2.571, 19.168], [5.925, 1.255, 19.168], [3.58, -0.061, 19.168], [8.089, 5.202, 19.168], [5.744, 3.886, 19.168], [7.908, 7.834, 19.168], [5.564, 6.518, 19.168], [7.728, 10.465, 19.168], [5.384, 9.15, 19.168], [5.023, 2.57, 21.415], [7.548, 1.255, 21.415], [5.203, -0.061, 21.415], [4.842, 5.202, 21.415], [7.367, 3.886, 21.415], [4.662, 7.834, 21.415], [7.187, 6.518, 21.415], [9.351, 10.465, 21.415], [7.007, 9.15, 21.415]]}, "notes_on_the_results": {"known_limit": "There is no Hubbard U, and no spin unless the metal is a magnet, so the oxide's metal ions at the cut face may be poorly described. "}, "run_times": ["search of a film's placings with PET-MAD (84 atoms): 54 s on 16 vCPUs (AMD EPYC).", "r²SCAN+rVV10 relaxation of a slab, 5 runs (36 to 84 atoms): 28 to 167 s each on 16 vCPUs (AMD EPYC, Intel Xeon)."]}